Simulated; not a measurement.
{"formula": "Ca2BiScO6", "space_group": "P2_1/c", "property": "relaxed structure and formation energy", "method": {"name": "r²SCAN", "program": "dft", "known_error": "On oxides and halides in our tests, it missed measured formation enthalpies by 0.07 eV per atom and volumes by 1% on average. Its competing phases and elements may have used any of our builds. Put on one zero, their energies agreed within 0.13 meV per atom in nine of ten, but about one magnetic run in fifty ended in another state."}, "notes": ["A learned potential took the relaxation's first steps, and DFT finished it. No distortion of lower symmetry was looked for, except any that an order of spins or orbitals brings, so the crystal may be unstable against one.", "The values with spin–orbit coupling rest on a further run, with no atom moved. All the others leave it out. In our tests on four compounds of Pb, formation energies lay 0.12 eV per atom below measured enthalpies on average without the coupling, and 0.03 below with it.", "The hull is built from a list of measured and predicted phases of these elements, in the same method. Most of those were relaxed by a learned potential and then loosely by DFT, which in a few left the potential's cell as it was.", "In our tests the cohesive energies of 22 transition metals missed by 0.4 eV per atom on average, and a compound carries its elements' errors in proportion.", "Without spin–orbit coupling, which lowers free atoms of Tl, Pb, Bi and Po, the cohesive energy is too high.", "A label such as O1 counts that element's sites, in the structure's order.", "Our list of phases has no other structure of this formula, so none was compared.", "The gap in r²SCAN is typically 20 to 30% too narrow, by our tests."], "structure": {"cell": {"a": 5.57, "b": 5.769, "c": 9.739, "beta": 124.76}, "sites": [["Ca", "4e", 0.2655, 0.0553, 0.7502], ["Bi", "2a", 0, 0, 0], ["Sc", "2d", 0.5, 0, 0.5], ["O", "4e", 0.1396, 0.0437, 0.2495], ["O", "4e", 0.2542, 0.7001, 0.0583], ["O", "4e", 0.3605, 0.2, 0.0573]], "relaxed_in": "r²SCAN", "before_relaxation": {"source": "a calculated one from the Alexandria database", "space_group": "P2_1/c", "cell": {"a": 5.641, "b": 5.836, "c": 9.853, "beta": 124.68}, "sites": [["Ca", "4e", 0.266, 0.0549, 0.7506], ["Bi", "2a", 0, 0, 0], ["Sc", "2d", 0.5, 0, 0.5], ["O", "4e", 0.1379, 0.0464, 0.2509], ["O", "4e", 0.2573, 0.6986, 0.06], ["O", "4e", 0.3641, 0.2012, 0.0592]]}}, "values": {"formation_energy_eV_per_atom": -2.683, "energy_above_hull_meV_per_atom": 0, "cohesive_energy_eV_per_atom": 5.44, "band_gap_eV": 2.69, "gap_is_direct": false, "least_direct_gap_eV": 2.82, "density_g_per_cm3": 5.56, "volume_Å3_per_atom": 12.85, "magnetic_order": "none", "formation_energy_with_spin_orbit_eV_per_atom": -2.637, "band_gap_with_spin_orbit_eV": 2.72, "least_direct_gap_with_spin_orbit_eV": 2.86, "dimensions_of_bonding": 3, "is_polar": false, "nearest_neighbours_Å": {"Bi–O": 2.1, "Sc–O": 2.1, "Ca–O": 2.33}, "neighbours": {"Ca": "8 O at 2.33 to 2.86 Å [1 more O at 3.36 Å]", "Bi": "6 O at 2.10 Å [BiO₆ octahedron]", "Sc": "6 O (4 at 2.10 and 2 at 2.11 Å) [ScO₆ octahedron]", "O1": "1 Bi at 2.10 Å, 1 Sc at 2.11 Å and 2 Ca at 2.33 and 2.42 Å", "O2": "1 Bi at 2.10 Å, 1 Sc at 2.10 Å and 3 Ca (1 at 2.35, 1 at 2.63 and 1 at 2.86 Å)", "O3": "1 Bi at 2.10 Å, 1 Sc at 2.10 Å (Bi–O–Sc 146°) and 3 Ca (1 at 2.36, 1 at 2.63 and 1 at 2.85 Å)"}, "shortest_distances_of_other_pairs_Å": {"Ca–Sc": 3.25, "Ca–Bi": 3.26, "Ca–Ca": 3.89}, "lowest_mixture_of_other_formulas": [{"formula": "Ca4Bi2O9", "space_group": "P2_1/c", "share_of_atoms": 0.75, "formation_energy_eV_per_atom": -2.258, "structure_is_by_analogy": true}, {"formula": "Sc2O3", "space_group": "Ia-3", "share_of_atoms": 0.25, "formation_energy_eV_per_atom": -3.857, "structure_is_from": "the Materials Project"}], "energy_above_that_mixture_meV_per_atom": -25}, "notes_on_the_results": {"notes": ["Through its 8 O, Ca shares faces with 1 Bi and 1 Sc, edges with 4 Ca, 2 Bi and 2 Sc, and corners with 6 Ca, 1 Bi and 1 Sc. Through its 6 O, Bi shares faces with 2 Ca, edges with 4 Ca, and corners with 2 Ca and 6 Sc. Through its 6 O, Sc shares faces with 2 Ca, edges with 4 Ca, and corners with 2 Ca and 6 Bi.", "The formation energy is relative to fcc Ca, rhombohedral Bi, hcp Sc (ferromagnetic in r²SCAN, unlike the real metal; the moments lower that metal by about 40 meV per Sc atom) and O₂ molecules.", "The relaxed crystal is itself among the listed phases, one from Alexandria.", "No moments survive from a start with parallel spins.", "The band gap is indirect, from the zone-boundary point k = (0.5, 0, 0) to Γ. The least direct gap lies at Γ. Here k is in the reciprocal axes of the conventional cell."]}, "run_times": {"relaxation_and_ground_state": ["The learned potential PET-MAD, first guess at the structure, which DFT may not use (20 atoms): 12 s on 4 vCPUs (AMD EPYC).", "r²SCAN single point, 2 runs (20 atoms): 12 s (24 k-points) and 16 s (36 k-points, spin-polarised) on 4 vCPUs (AMD EPYC).", "r²SCAN single point (20 atoms, 150 k-points): 8 s on 16 vCPUs (AMD EPYC).", "r²SCAN relaxation (20 atoms, 36 k-points, 5 steps): 8 s on 16 vCPUs (AMD EPYC).", "r²SCAN single point with band energies, 2 runs (20 atoms, 36 k-points): 9 s (bands at 35 k-points) and 12 s (bands at 97 k-points) on 16 vCPUs (AMD EPYC).", "r²SCAN+SOC single point with band energies (20 atoms, 24 k-points, bands at 12 k-points): 18 s on 16 vCPUs (AMD EPYC).", "Together these used 17 vCPU-minutes."]}}